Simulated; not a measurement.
{"formula": "Cu2Br3", "space_group": "Imm2", "property": "band gap", "method": {"name": "HSE06, without phonons or spin–orbit coupling", "program": "dft", "known_error": "In our tests HSE06 and r²SCAN disagreed on which magnets are half-metals, as on Co₂MnSi and Co₂FeSi, and we have no test of one spin's gap against measurement."}, "notes": ["HSE06 exaggerates a metal's splitting of the spins, and can make a half-metal of one that really has no such gap, or no moments.", "The calculation keeps the crystal's symmetry, so it could miss a gap that needs orbitals or charges to order, or atoms to pair.", "The remaining notes are on the crystal's structure and ground state.", "r²SCAN binds monovalent Cu in halides too weakly against divalent Cu and the metal, by 0.3 to 0.5 eV for each Cu atom in our tests against measurement. So it makes the real CuCl, CuBr and CuI unstable, and halides with less Cu too stable.", "Without a U, r²SCAN+rVV10 can turn an insulating oxide or halide with moments into a metal.", "r²SCAN+rVV10 can give a metal moments that are too large, or that the real one lacks, and can choose the wrong order."], "caution": "Some of these results are doubtful; see the notes after them.", "values": {"band_gap_eV": 0.0, "gap_of_one_spin_eV": 3.92}, "structure": {"cell": {"a": 3.827, "b": 11.56, "c": 5.515}, "sites": [["Cu", "4d", 0, 0.1605, 0], ["Br", "2a", 0, 0, 0.2597], ["Br", "4d", 0, 0.3375, 0.2347]], "relaxed_in": "r²SCAN+rVV10", "starting_structure": "a calculated one from the Open Quantum Materials Database"}, "ground_state": {"method": "r²SCAN+rVV10", "program": "dft", "energy_above_hull_meV_per_atom": 22, "band_gap_eV": 0.0, "magnetic_order": "ferromagnetic", "kind_of_order_is_decided_in_this_method": false}, "notes_on_the_results": {"notes": ["It is a half-metal in HSE06: the majority spin has a gap of 3.92 eV, with the Fermi level about 0.1 eV above the gap's lower edge.", "In r²SCAN+rVV10 it isn't a half-metal.", "HSE06's run for the gap ends with other moments than the ground state's: the net moment per formula unit goes from 0.46 to 1.00 μB.", "The remaining notes are on the crystal's structure and ground state.", "The magnetic order is undecided, since the lowest states are too close to rank with confidence."]}, "run_times": {"this_property": ["HSE06 single point with band energies (5 atoms, 135 k-points, bands at 10 k-points, spin-polarised): 53 s on 16 vCPUs (Intel Xeon).", "PBEsol+U single point (5 atoms, 32 k-points, spin-polarised): 10 s on 4 vCPUs (Intel Xeon).", "HSE06 single point (5 atoms, 135 k-points, spin-polarised): 53 s on 16 vCPUs (Intel Xeon).", "Together these used 29 vCPU-minutes."]}}